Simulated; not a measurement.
{"formula": "Ca4As2S", "space_group": "I-42d", "property": "electric field gradients and quadrupole couplings", "method": {"name": "r²SCAN", "program": "dft", "known_error": "In our tests on 74 crystals, 83 quadrupole couplings of various elements lay typically 10% from the measured ones, and within 25% four times in five, though small ones can be far off."}, "notes": ["The gradients are for atoms at rest. Vzz is the tensor's principal value of largest size. A coupling is the size of eQVzz/h, for the isotope's tabulated quadrupole moment Q (Stone, IAEA, INDC(NDS)-0833, 2021).", "The remaining notes are on the crystal's structure and ground state.", "The gap in r²SCAN is typically 20 to 30% too narrow, by our tests."], "values": {"sites": {"Ca": {"Vzz_1e21_V_per_m2": -1.85, "asymmetry": 0.1, "isotope": "43Ca", "quadrupole_coupling_size_MHz": 1.82, "highest_NQR_line_MHz": 0.39}, "As": {"Vzz_1e21_V_per_m2": 4.91, "asymmetry": 0.67, "Vzz_axis": "at right angles to c", "isotope": "75As", "quadrupole_coupling_size_MHz": 36.9, "highest_NQR_line_MHz": 19.8}, "S": {"Vzz_1e21_V_per_m2": 2.15, "asymmetry": 0.0, "isotope": "33S", "quadrupole_coupling_size_MHz": 3.6, "highest_NQR_line_MHz": 1.8}}}, "structure": {"cell": {"a": 8.803, "c": 8.877}, "sites": [["Ca", "16e", 0.0694, 0.1849, 0.3102], ["As", "8d", 0.3679, 0.25, 0.125], ["S", "4a", 0, 0, 0]], "relaxed_in": "r²SCAN", "starting_structure": "a calculated one from the Alexandria database"}, "ground_state": {"method": "r²SCAN", "program": "dft", "energy_above_hull_meV_per_atom": 17, "magnetic_order": "none"}, "notes_on_the_results": {"notes": ["By Löwdin's projections, As's p orbital along the axis of Vzz holds 1.41 electrons, and the two across it 1.45 each on average. These counts move charge from anions to cations, so they compare only between sites with like neighbours, and to about 0.03 electron. In our tests an imbalance of under 0.2 electron followed the gradient poorly."]}, "run_times": {"this_property": ["r²SCAN single point with electric field gradients (14 atoms, 5×5×5 k-mesh): 15 s on 4 vCPUs (AMD EPYC).", "r²SCAN single point (14 atoms, 5×5×5 k-mesh): 26 s on 4 vCPUs (AMD EPYC).", "Together these used 2.7 vCPU-minutes."]}}